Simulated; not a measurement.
{"formula": "Ba8Ga2Sn", "space_group": "C2/m", "property": "magnetic ground state among collinear orders", "method": {"name": "r²SCAN", "program": "dft", "known_error": "On metals with no moment on V to Ni or in an f shell in our tests, it told rightly whether a magnet has a net moment or is an antiferromagnet in 4 of 7, gave moments to 7 of 18 that have no magnetic order, and made weak magnets' moments several times too large. Its competing phases and elements may have used any of our builds. Put on one zero, their energies agreed within 0.13 meV per atom in nine of ten, but about one magnetic run in fifty ended in another state."}, "notes": ["The moments are spins alone, and a site's is that within a sphere whose radius is about 0.4 of its atom's shortest bond.", "A label such as Ba1 counts that element's sites, in the structure's order.", "The values with spin–orbit coupling rest on a further run, with no atom moved and the spins started along c. All the others leave it out.", "The polarisation is averaged over about 0.1 eV."], "caution": "Some of these results are doubtful; see the notes after them.", "values": {"magnetic_order": "ferromagnetic", "kind_of_order_is_decided_in_this_method": false, "net_moment_μB_per_formula_unit": 1.94, "magnetisation_T": 0.047, "site_moments_μB": {"Ba1": 0.14, "Ba2": 0.05, "Ba3": 0.05, "Ba4": 0.09, "Ga": -0.11, "Sn": -0.09}, "spin_polarisation_at_fermi_level_percent": 80, "with_spin_orbit": {"net_spin_moment_μB_per_formula_unit": 1.91}, "without_it_on_the_same_k_points": {"net_spin_moment_μB_per_formula_unit": 1.91}, "list_of_orders": [{"order": "parallel spins", "energy_meV_per_magnetic_atom": 0}, {"order": "no moments", "energy_meV_per_magnetic_atom": 20}]}, "structure": {"cell": {"a": 20.886, "b": 5.889, "c": 8.451, "beta": 110.37}, "sites": [["Ba", "4i", 0.0987, 0, 0.4494], ["Ba", "4i", 0.1721, 0, 0.962], ["Ba", "4i", 0.3018, 0, 0.6882], ["Ba", "4i", 0.4673, 0, 0.2137], ["Ga", "4i", 0.317, 0, 0.3081], ["Sn", "2a", 0, 0, 0]], "relaxed_in": "r²SCAN", "starting_structure": "a calculated one from the Alexandria database"}, "ground_state": {"method": "r²SCAN", "program": "dft", "energy_above_hull_meV_per_atom": 31}, "notes_on_the_results": {"notes": ["A rougher run with slight opposed spins ended close enough in energy to parallel spins that those may not be the lowest, so the kind of order isn't decided.", "By their coarse meshes of k-points, the list's energies can be several meV off.", "DFT often gives a metal weak moments that the real one lacks, so this one's may not be real.", "This is the lowest state found from seven collinear starts. The list's distances and energies, per magnetic atom, are from rougher runs with fewer k-points, on the structure relaxed from parallel spins. With the two compared states relaxed and with the full k-points, the best other state lies 18.3 meV per magnetic atom higher. One rougher run, whose opposed spins are slight within the atomic spheres, ended 8.0 meV per magnetic atom above parallel spins, and isn't counted among the other states. So parallel spins may lead by less or not at all. The atoms that count as magnetic here are half of the Ba, all of the Ga and all of the Sn.", "It isn't a half-metal: the minority spin has a gap of 0.09 eV, but the Fermi level lies 0.09 eV above it."]}}